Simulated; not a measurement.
{"formula": "Li2CaTa2O7", "space_group": "Cmcm", "property": "spin–orbit splittings at the band edges", "method": {"name": "r²SCAN with spin–orbit coupling", "program": "dft", "known_error": "In our tests on 11 semiconductors with no atom heavier than tellurium, r²SCAN's split-off energies were typically 5% under the measured ones (in Carrier and Wei, arXiv:cond-mat/0403409), while its gaps are usually too narrow, and its spin splittings have had only one test against measurement (Sakano et al., arXiv:1205.3005)."}, "notes": ["The bands, and so the gap, were made self-consistent with spin–orbit coupling, with no atom moved.", "The crystal has an inversion, which with time reversal keeps every level twofold, so no band's spins are split.", "Coordinates of k are in the reciprocal axes of the conventional cell.", "The remaining notes are on the crystal's structure and ground state.", "A real form can lie above another if it is made at high pressure or temperature. DFT can also misrank two forms, as r²SCAN puts rutile above anatase, and hcp Co above bcc.", "In a wide-gap oxide of Ti, V, Nb, Ta, Mo or W, the gap in r²SCAN is typically 0 to 15% below the measured edge of absorption, by our tests."], "caution": "The crystal's structure or ground state is in some doubt; see the notes after the results.", "structure": {"cell": {"a": 18.077, "b": 5.511, "c": 5.529}, "sites": [["Li", "8e", 0.237, 0, 0], ["Ca", "4c", 0, 0.2499, 0.25], ["Ta", "8g", 0.1127, 0.7461, 0.25], ["O", "4c", 0, 0.8312, 0.25], ["O", "8e", 0.1198, 0, 0], ["O", "8e", 0.4158, 0, 0], ["O", "8g", 0.2147, 0.6961, 0.25]], "relaxed_in": "r²SCAN", "starting_structure": "a calculated one from the Materials Project"}, "values": {"r²SCAN_gap_without_the_coupling_eV": 3.13, "r²SCAN_gap_with_the_coupling_eV": 3.12, "valence_top_at": "near k = (1, 0.11, 0.01)", "conduction_bottom_at": "zone-boundary point k = (1, 0, 0)", "valence_spin_splitting_meV": 0, "valence_spin_splitting_coefficient_α_eV_Å": 0, "conduction_spin_splitting_meV": 0, "conduction_spin_splitting_coefficient_α_eV_Å": 0}, "ground_state": {"method": "r²SCAN", "program": "dft", "energy_above_hull_meV_per_atom": 6, "magnetic_order": "none"}, "notes_on_the_results": {"notes": ["Without the coupling, neither edge is a threefold level that lies clear of the other bands, so no split-off energy is given.", "The remaining notes are on the crystal's structure and ground state.", "The crystal lies 6 meV per atom above another structure of this formula, one from the Materials Project in space group Pnma."]}, "run_times": {"this_property": ["r²SCAN+SOC single point with band energies (24 atoms, 36 k-points, with a search for the band edges over many further k-points): 20 s on 16 vCPUs (AMD EPYC)."]}}